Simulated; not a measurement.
{"material": "amorphous SiO₂/largely crystalline HfO₂ with an oxide layer of 75% Lu and 25% Rb", "family": "dipole layers between amorphous silica and largely crystalline hafnia", "design": {"dopant": "Rb", "codopant": "Lu", "share": 75}, "added_cations_1e14_per_cm2": {"Lu": 5.44, "Rb": 1.81}, "method": "Learned potentials made this structure. NEP89 quenched the two films, and PET-MAD relaxed them, and then, with every mass set to 25 u, melted the middle of the stack at 5000 K, held it at 3200 K for 4.5 ps, cooled it to 1400 K in 9 ps and then to 100 K, and relaxed it. r²SCAN at 500 eV (PAW, Γ point, dipole correction) then relaxed it for up to 12 steps, towards 0.12 eV/Å. Atoms tagged 0 stayed where the potentials put them, and those tagged 2 moved as one body. The undoped stacks' and crystalline oxides' values were calculated beforehand in the DFT code, with the same PAW files. A threshold shift is the vacuum step of a blank, which is the same stack with a layer of HfO₂, less this stack's.", "check_against_measurements": "This method missed its check: for six elements, differences between mean shifts were 0.32 V off, where 0.25 was allowed and predicting no change gives 0.44. That supports a large change's direction, and not its size. The other quantities are unchecked. No measured shift was compared for Lu. No measured shift was compared for Rb.", "limits": "There is no silicon channel, gate metal or fixed charge, and the layer was put at the interface by hand. The potentials have no explicit long-range electrostatics. PET-MAD's energies favour large dipoles more than r²SCAN's do, so it probably exaggerates differences between layers. The slab's free faces can set its gap. The melt's height is fixed by an assumed volume for each oxide, which the added thickness mostly repeats.", "note": "This is one small glass. Its step scatters from glass to glass by 0.6 to 1.2 V, depending on the layer, so only the mean of many is a prediction. A state's shares are as the DFT code divides it among the atoms, and another division would give other shares.", "zero_of_the_shifts": "The blank only adds HfO₂ to HfO₂, which should shift nothing, yet its vacuum step lies 0.26 ± 0.05 V from that of the stack with no layer, for an unknown cause. So the zero of these shifts is unsure by about that much, and those from the blank were mostly more negative than the measured ones.", "threshold_shift_of_all_cells_V": {"mean": -0.663, "standard_error": 0.092, "cells": 127, "mean_from_the_stack_with_no_layer": -0.401}, "r2SCAN": {"vacuum_step_hafnia_less_silica_eV": -1.081, "slab_gap_eV": 4.37, "highest_filled_state_shares": {"O": 0.94, "Si": 0.0, "Hf": 0.03, "Lu": 0.02, "Rb": 0.0}, "lowest_empty_state_shares": {"O": 0.55, "Si": 0.01, "Hf": 0.13, "Lu": 0.27, "Rb": 0.04}, "threshold_shift_V": 0.027, "largest_force_left_eV_per_angstrom": 0.104, "dopants": {"Lu": {"effective_coordination_number": 5.56, "oxygen_bond_angstrom": 2.228, "share_of_its_oxygens_on_Si": 0.38, "share_of_its_oxygens_on_Hf": 0.62}, "Rb": {"effective_coordination_number": 7.74, "oxygen_bond_angstrom": 3.051, "share_of_its_oxygens_on_Si": 0.83, "share_of_its_oxygens_on_Hf": 0.17}}, "Si_O_Si_bridges": 44, "oxygens_on_one_Si": 9, "O_O_bonds": 0}, "structure_from_the_learned_potentials": {"cell_angstrom": [10.5, 10.5, 29.0], "elements": "O Si O O O Si Si Si Si O O Si O O Si O O Si O O O Si O O O O O Si Si Si O O O O O Si O Si O Si O O O Si Si O O O Si Si O O Si O Si O O O O O O Si O O Si O O O O O O Si Hf O O Hf O Hf O Hf O O Hf O Hf O O O O O Hf Hf Hf O O Hf O O O Hf O Hf O Hf O O O O Hf Hf Hf Hf O Hf O O O Hf O O O O O Hf O Hf O O O O Hf O O O O Hf O O O O O Hf O O Lu Lu O Lu Rb Rb O O Lu O O O O O Lu Lu O O", "tags": "000101101000011110101101111000110100010111000001100111101000011001010111222211211122221111112221221122221111221112222112212122111112211121222211111111111111111111", "positions_angstrom": [[9.705, 2.914, 5.202], [5.353, 4.503, 6.613], [2.316, 9.972, 5.727], [6.194, 3.459, 10.478], [0.91, 6.389, 7.543], [8.1, 8.149, 11.962], [5.452, 8.904, 10.628], [0.956, 6.766, 5.944], [1.756, 6.846, 13.254], [6.154, 0.969, 7.809], [7.594, 1.298, 5.641], [10.492, 2.656, 8.353], [0.578, 3.699, 7.257], [6.046, 8.315, 9.236], [4.778, 2.655, 10.844], [1.683, 7.43, 9.851], [1.971, 9.983, 10.254], [9.18, 1.547, 5.979], [5.32, 10.425, 10.195], [6.654, 5.392, 6.234], [1.123, 3.708, 11.762], [2.339, 8.497, 10.847], [1.204, 1.643, 8.731], [10.428, 1.415, 11.906], [6.772, 0.913, 14.601], [5.128, 1.964, 12.237], [9.016, 3.643, 12.344], [7.882, 5.614, 7.239], [3.874, 9.891, 6.264], [2.011, 6.292, 8.729], [0.35, 6.152, 13.445], [6.474, 6.02, 10.059], [5.508, 2.968, 6.096], [2.625, 5.852, 12.22], [10.183, 0.298, 5.63], [0.75, 9.684, 6.193], [4.953, 0.424, 5.561], [7.281, 7.293, 9.376], [9.308, 1.839, 7.578], [2.327, 4.611, 11.199], [9.91, 10.452, 9.89], [3.708, 3.816, 11.186], [0.666, 5.363, 5.121], [6.073, 1.426, 6.243], [3.725, 6.947, 6.426], [9.153, 5.271, 6.395], [5.13, 4.514, 8.234], [2.044, 4.954, 9.615], [10.187, 2.999, 11.437], [10.303, 4.247, 5.936], [4.221, 5.457, 5.969], [9.951, 3.174, 9.807], [0.863, 0.079, 9.179], [9.17, 9.367, 12.218], [6.335, 4.579, 9.341], [3.804, 10.355, 7.828], [7.92, 1.019, 11.476], [2.442, 7.147, 5.49], [4.506, 8.368, 6.189], [0.769, 9.697, 7.826], [0.193, 8.203, 5.727], [6.332, 9.851, 14.845], [6.496, 8.657, 11.839], [7.91, 7.113, 7.89], [4.909, 0.551, 8.778], [1.777, 8.276, 12.363], [7.689, 4.542, 8.461], [4.289, 1.926, 9.467], [3.37, 6.848, 8.023], [3.971, 8.351, 11.0], [8.427, 7.759, 10.385], [9.314, 0.28, 11.378], [0.892, 6.577, 23.441], [0.884, 2.575, 21.873], [0.892, 5.1, 22.057], [4.39, 1.323, 23.453], [7.993, 0.948, 17.98], [2.422, 10.071, 18.348], [2.642, 5.426, 23.873], [0.967, 2.266, 19.659], [0.883, 3.741, 18.264], [7.78, 8.878, 18.314], [6.14, 3.986, 22.347], [6.142, 0.174, 23.879], [0.889, 1.32, 23.453], [7.888, 10.353, 22.059], [9.641, 1.236, 19.924], [2.649, 3.707, 20.194], [2.583, 8.98, 20.164], [3.906, 6.622, 17.933], [7.951, 7.876, 16.328], [4.612, 2.522, 19.558], [7.891, 6.576, 23.444], [4.387, 7.824, 21.865], [0.89, 10.355, 22.051], [9.61, 4.961, 18.524], [2.639, 2.616, 23.827], [7.886, 2.576, 21.867], [7.523, 8.791, 14.57], [9.616, 10.154, 18.446], [6.143, 7.866, 23.821], [7.89, 1.324, 23.451], [4.391, 10.351, 22.064], [2.64, 3.984, 22.351], [9.567, 3.756, 20.159], [7.988, 3.648, 17.978], [0.851, 6.236, 17.993], [0.818, 8.785, 18.35], [6.14, 9.238, 22.349], [9.639, 9.24, 22.337], [6.2, 10.31, 18.512], [2.584, 5.035, 18.614], [5.411, 1.648, 17.731], [4.391, 6.571, 23.448], [2.634, 7.869, 23.818], [9.633, 2.62, 23.829], [7.886, 7.826, 21.858], [0.831, 7.483, 19.846], [2.585, 6.408, 20.086], [9.641, 5.431, 23.871], [4.39, 5.1, 22.058], [9.607, 9.183, 16.571], [9.641, 7.871, 23.808], [4.324, 7.695, 19.734], [4.387, 2.572, 21.868], [2.639, 9.237, 22.343], [4.283, 4.019, 18.146], [9.349, 6.582, 15.731], [8.08, 6.315, 18.091], [4.394, 9.249, 18.318], [7.817, 7.517, 19.801], [9.642, 0.176, 23.869], [6.141, 5.424, 23.872], [9.636, 6.363, 20.027], [6.11, 8.968, 20.222], [7.9, 2.377, 19.718], [2.636, 0.174, 23.872], [6.008, 6.514, 19.706], [7.89, 5.103, 22.056], [0.893, 7.825, 21.854], [6.137, 2.617, 23.822], [9.638, 3.988, 22.352], [6.219, 3.723, 20.147], [9.593, 8.947, 20.182], [0.747, 7.789, 16.301], [6.02, 5.401, 17.92], [6.117, 6.828, 16.288], [7.094, 2.228, 16.37], [2.851, 0.41, 13.34], [5.301, 6.378, 13.181], [4.889, 9.304, 14.372], [2.894, 1.283, 19.438], [7.141, 2.3, 12.91], [8.072, 6.804, 12.816], [0.8, 0.832, 18.118], [2.468, 9.311, 16.479], [2.424, 7.168, 14.719], [7.52, 3.614, 14.748], [4.302, 8.215, 16.184], [8.998, 5.324, 13.896], [6.174, 9.676, 16.496], [6.22, 1.166, 20.043]]}, "structure_after_r2SCAN": {"cell_angstrom": [10.5, 10.5, 29.0], "elements": "O Si O O O Si Si Si Si O O Si O O Si O O Si O O O Si O O O O O Si Si Si O O O O O Si O Si O Si O O O Si Si O O O Si Si O O Si O Si O O O O O O Si O O Si O O O O O O Si Hf O O Hf O Hf O Hf O O Hf O Hf O O O O O Hf Hf Hf O O Hf O O O Hf O Hf O Hf O O O O Hf Hf Hf Hf O Hf O O O Hf O O O O O Hf O Hf O O O O Hf O O O O Hf O O O O O Hf O O Lu Lu O Lu Rb Rb O O Lu O O O O O Lu Lu O O", "tags": "000101101000011110101101111000110100010111000001100111101000011001010111222211211122221111112221221122221111221112222112212122111112211121222211111111111111111111", "positions_angstrom": [[9.705, 2.914, 5.202], [5.353, 4.503, 6.613], [2.316, 9.972, 5.727], [6.198, 3.487, 10.465], [0.91, 6.389, 7.543], [7.915, 8.274, 12.144], [5.356, 8.854, 10.516], [0.956, 6.766, 5.944], [1.776, 6.955, 13.134], [6.154, 0.969, 7.809], [7.594, 1.298, 5.641], [10.492, 2.656, 8.353], [0.578, 3.699, 7.257], [6.042, 8.35, 9.136], [4.722, 2.715, 10.747], [1.595, 7.422, 9.816], [2.002, 10.016, 10.194], [9.18, 1.547, 5.979], [5.201, 10.405, 10.201], [6.654, 5.392, 6.234], [1.232, 3.542, 11.706], [2.308, 8.514, 10.743], [1.204, 1.643, 8.731], [10.386, 1.375, 11.853], [6.754, 1.051, 14.143], [5.011, 1.998, 12.123], [9.121, 3.679, 12.252], [7.882, 5.614, 7.239], [3.874, 9.891, 6.264], [2.011, 6.292, 8.729], [0.326, 6.585, 13.702], [6.463, 6.062, 10.033], [5.508, 2.968, 6.096], [2.398, 5.842, 12.107], [10.183, 0.298, 5.63], [0.75, 9.684, 6.193], [4.953, 0.424, 5.561], [7.302, 7.363, 9.391], [9.308, 1.839, 7.578], [2.296, 4.583, 11.104], [9.918, 10.409, 9.84], [3.772, 3.983, 11.076], [0.666, 5.363, 5.121], [6.073, 1.426, 6.243], [3.725, 6.947, 6.426], [9.153, 5.271, 6.395], [5.13, 4.514, 8.234], [1.975, 4.916, 9.547], [10.243, 2.944, 11.376], [10.303, 4.247, 5.936], [4.221, 5.457, 5.969], [9.96, 3.2, 9.783], [0.865, 0.084, 9.155], [9.099, 9.447, 12.219], [6.338, 4.626, 9.326], [3.804, 10.355, 7.828], [7.9, 1.066, 11.204], [2.442, 7.147, 5.49], [4.506, 8.368, 6.189], [0.769, 9.697, 7.826], [0.193, 8.203, 5.727], [6.192, 10.018, 14.265], [6.312, 8.587, 11.76], [7.91, 7.113, 7.89], [4.909, 0.551, 8.778], [1.754, 8.361, 12.262], [7.689, 4.542, 8.461], [4.281, 1.969, 9.384], [3.37, 6.848, 8.023], [3.902, 8.214, 10.796], [8.329, 7.855, 10.497], [9.264, 0.265, 11.285], [0.584, 6.898, 22.77], [0.575, 2.896, 21.202], [0.583, 5.422, 21.386], [4.081, 1.644, 22.782], [7.698, 1.174, 17.324], [2.129, 10.365, 17.643], [2.333, 5.748, 23.202], [0.631, 2.585, 18.956], [0.583, 4.034, 17.546], [7.531, 9.092, 17.709], [5.831, 4.308, 21.676], [5.833, 0.496, 23.209], [0.58, 1.641, 22.782], [7.579, 10.675, 21.388], [9.346, 1.508, 19.236], [2.313, 3.998, 19.536], [2.285, 9.303, 19.488], [3.678, 6.853, 17.365], [7.643, 7.966, 15.856], [4.3, 2.755, 18.889], [7.582, 6.897, 22.773], [4.078, 8.145, 21.195], [0.581, 10.676, 21.381], [9.305, 5.337, 17.718], [2.33, 2.938, 23.156], [7.577, 2.898, 21.196], [7.336, 8.876, 13.92], [9.34, 10.396, 17.782], [5.834, 8.187, 23.15], [7.581, 1.646, 22.78], [4.082, 10.672, 21.393], [2.331, 4.306, 21.68], [9.276, 4.061, 19.449], [7.704, 3.89, 17.302], [0.66, 6.54, 17.376], [0.539, 9.086, 17.687], [5.831, 9.559, 21.678], [9.33, 9.562, 21.666], [5.926, 10.548, 17.872], [2.29, 5.311, 17.983], [5.062, 1.817, 17.045], [4.082, 6.892, 22.777], [2.325, 8.19, 23.147], [9.324, 2.942, 23.158], [7.577, 8.147, 21.188], [0.56, 7.79, 19.191], [2.298, 6.706, 19.467], [9.332, 5.753, 23.2], [4.081, 5.421, 21.387], [9.305, 9.236, 15.918], [9.332, 8.193, 23.137], [4.003, 7.996, 19.098], [4.078, 2.894, 21.197], [2.33, 9.558, 21.672], [3.932, 4.211, 17.464], [9.076, 6.396, 15.67], [7.602, 6.535, 17.593], [4.109, 9.528, 17.631], [7.493, 7.772, 19.207], [9.333, 0.498, 23.198], [5.832, 5.746, 23.201], [9.362, 6.682, 19.276], [5.812, 9.286, 19.562], [7.647, 2.691, 19.059], [2.327, 0.496, 23.201], [5.657, 6.817, 19.196], [7.581, 5.425, 21.385], [0.584, 8.147, 21.184], [5.828, 2.939, 23.151], [9.33, 4.31, 21.681], [5.894, 4.04, 19.42], [9.319, 9.26, 19.534], [0.508, 7.952, 15.669], [5.633, 5.616, 17.447], [5.84, 6.976, 15.686], [6.77, 2.481, 15.833], [2.559, 0.712, 13.156], [5.259, 6.064, 12.934], [4.702, 9.621, 13.829], [2.57, 1.586, 18.742], [7.094, 2.465, 12.505], [8.02, 6.792, 12.802], [0.486, 1.116, 17.411], [2.168, 9.542, 15.795], [2.689, 7.161, 14.442], [7.272, 3.855, 14.25], [4.072, 8.411, 15.569], [8.949, 5.306, 13.766], [6.099, 9.731, 15.891], [5.934, 1.471, 19.356]]}, "run_times": ["melt and quench of 2 cells with the learned potential PET-MAD, 64 runs (162 atoms): 2,003 to 5,338 s each on 4 vCPUs (AMD EPYC, Intel Xeon).", "r²SCAN relaxation, 128 runs (162 atoms): 145 to 901 s each on 16 vCPUs (AMD EPYC, Intel Xeon).", "HSE06 single point, 4 runs (162 atoms): 586 to 920 s each on 16 vCPUs (AMD EPYC, Intel Xeon)."]}